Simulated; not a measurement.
{"formula": "Cu2SnS3", "space_group": "Cc", "property": "effective masses", "method": {"name": "HSE06 with spin–orbit coupling and without phonons, as the bare bands' conductivity masses, averaged over each edge's carriers at 300 K", "program": "dft"}, "notes": ["The remaining notes are on the crystal's structure and ground state.", "r²SCAN puts Cu's and Ag's filled d levels too high, so such a compound's gap is typically 0.6 to 1.1 eV too narrow, and can close."], "caution": "Some of these results are doubtful; see the notes after them.", "values": {"electron_mass_mₑ": 0.14, "electron_mass_in_the_lightest_direction_mₑ": 0.13, "electron_mass_in_the_heaviest_direction_mₑ": 0.15, "electron_density_of_states_mass_mₑ": 0.13, "effective_density_of_conduction_states_at_300_K_per_cm3": 1.1e+18, "hole_mass_mₑ": 0.56, "hole_mass_in_the_lightest_direction_mₑ": 0.24, "hole_mass_in_the_heaviest_direction_mₑ": 1.8, "hole_density_of_states_mass_mₑ": 0.99, "effective_density_of_valence_states_at_300_K_per_cm3": 2.5e+19}, "measured": ["Measured on Cu2SnS3 (phase not stated): hole mass 1.8 m_e."], "structure": {"cell": {"a": 6.642, "b": 11.503, "c": 6.664, "beta": 109.65}, "sites": [["Cu", "4a", 0, 0.0816, 0], ["Cu", "4a", 0.0091, 0.2478, 0.4991], ["Sn", "4a", 0.0205, 0.4071, 0.0164], ["S", "4a", 0.3707, 0.0904, 0.1166], ["S", "4a", 0.3752, 0.2608, 0.6348], ["S", "4a", 0.4056, 0.4154, 0.135]], "relaxed_in": "r²SCAN", "starting_structure": "a measured one from the Crystallography Open Database"}, "ground_state": {"method": "r²SCAN", "program": "dft", "energy_above_hull_meV_per_atom": 19, "magnetic_order": "none"}, "notes_on_the_results": {"notes": ["Electrons at 300 K, from the DFT code's levels in HSE06, with spin–orbit coupling. The sums are on a k-mesh of 50,864 points, which is filled where there are carriers. HSE06's levels were found at 138 distinct points, and give a gap of 0.58 eV. The electrons lie in one valley at Γ.", "Over all their valleys, the conductivity mass is 0.13 mₑ at 5° from the normal to the ab plane, 0.14 along b and 0.15 at 5° from a, with a harmonic mean of 0.14. The density-of-states mass is 0.13 mₑ, and so the complexity factor is 0.9, which is that mass over the conductivity mass's harmonic mean in all three directions, both unrounded, to the power 3/2. Among the calculated states within 0.1 eV of the edge, the next band lies at least 0.82 eV higher at the same wavevector.", "The least direct gap is only 0.58 eV. Light masses often go nearly as that gap, and then share HSE06's error in it. Their mean at 300 K can be well above the mass at the edge itself.", "Holes at 300 K, from the DFT code's levels in HSE06, with spin–orbit coupling. The sums are on a k-mesh of 32,912 points, which is filled where there are carriers. HSE06's levels were found at 1,561 distinct points, and give a gap of 0.58 eV. The holes lie in one valley at Γ.", "Over all their valleys, the conductivity mass is 0.24 mₑ normal to the ab plane, 1.73 along b and 1.82 along a, with a harmonic mean of 0.56. The density-of-states mass is 0.99 mₑ, and so the complexity factor is 2.4, which is that mass over the conductivity mass's harmonic mean in all three directions, both unrounded, to the power 3/2. Among the calculated states within 0.1 eV of the edge, the next band lies at least 0.02 eV lower at the same wavevector."], "on_the_method": {"known_error": "We have no test on so narrow a gap, and in our tests on 15 crystals without moments and with gaps over 1 eV, HSE06's electron masses were typically 10% from the measured ones, while holes' are less sure."}}, "run_times": {"this_property": ["HSE06 single point with band energies, 2 runs (12 atoms, 4×4×4 k-mesh): 2.2 min (bands at 5 k-points) and 2.8 min (bands at 4 k-points) on 16 vCPUs.", "HSE06 single point (12 atoms, 4×4×4 k-mesh): 52 s on 16 vCPUs (AMD EPYC).", "r²SCAN single point with band energies, 2 runs (12 atoms, 3×3×3 k-mesh, bands at 91 k-points): 13 to 15 s each on 16 vCPUs.", "HSE06+SOC single point with band energies, 199 runs (12 atoms, 36 k-points): from 4.6 min (bands at 2 k-points) to 24 min (bands at 9 k-points) on 32 vCPUs, summing to 38 h.", "Together these used 1214 vCPU-hours."]}}